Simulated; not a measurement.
{"formula": "TiO2", "space_group": "I4_1/amd", "property": "the optical frequencies, with the atoms that move in each", "method": {"name": "lattice dynamics at Γ, starting from the crystal as relaxed in vdW-DF2", "program": "VASP 6.6.1", "run_in": "vdW-DF2", "as_run": ["VASP calculated the vibrations at Γ from displacements in vdW-DF2, for the relaxed crystal."], "in_general": "The harmonic frequencies at the zone centre of the primitive cell are calculated in the ground state's own method and magnetic order, for a metal or an insulator. They leave out the longitudinal shift, anharmonicity and the rest of the zone, so they can't show that a crystal is stable. Against 15 or more crystals' measurements, r²SCAN's and HSE06's highest frequency was typically 2 or 3% off, more if soft. Our DFT code gives the force constants, or VASP the forces on displaced atoms, from which our own scripts take them. The scripts impose the crystal's symmetry and the acoustic sum rule, and find the modes."}, "notes": ["VASP calculated the vibrations at Γ from displacements in vdW-DF2, for the relaxed crystal."], "values": {"lowest_optical_vibration_at_Γ_in_cm⁻¹": 115, "highest_vibration_at_Γ_without_the_longitudinal_shift_in_cm⁻¹": 594}, "structure": {"origin_choice": 2, "cell": {"a": 3.845, "c": 9.837}, "sites": [["Ti", "4a", 0, 0.75, 0.125], ["O", "8e", 0, 0.25, 0.0816]], "relaxed_in": "vdW-DF2", "starting_structure": "a measured one from the Crystallography Open Database"}, "notes_on_the_results": {"notes": ["Optical vibrations at Γ in cm⁻¹, each with the element that has the largest share of its kinetic energy: 115 (×2, 99% Ti), 182 (×2, 100% O), 208 (×2, 60% O), 281 (60% O), 353 (97% Ti), 397 (×2, 100% O), 476 (97% O), 480 (100% O), 499 (100% O), 594 (×2, 100% O). In a polar crystal these are the transverse frequencies.", "Each element's frequency in cm⁻¹, if one of its atoms moved in every primitive cell, all in step, with the other atoms held, as a root mean square over sites and directions: Ti 193 and O 396. That leaves out the forces between an atom and its own copies, the nearest 3.8 Å away, so an atom that moved alone could be far faster. The root mean square of all the frequencies at Γ, with the three acoustic ones as zero, is 342 cm⁻¹."]}, "run_times": {"this_calculation": ["VASP, vdW-DF2 forces in one displaced cell for Γ phonons, 5 runs (6 atoms, 200 k-points): 50 to 89 s each on 16 vCPUs, summing to 5.3 min."]}}